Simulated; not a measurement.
{"formula": "Y6MoO12", "space_group": "R-3", "property": "Seebeck coefficient against doping and temperature", "of": {"carriers": "electrons"}, "method": {"name": "Boltzmann equation at a constant relaxation time, on HSE06's bands with spin–orbit coupling, as our own script fitted them to its levels and r²SCAN's", "program": "The DFT code and BoltzTraP2 26.3.1", "known_error": "In our only tests with gaps over 1 eV in r²SCAN, on three oxides and TiCoSb, whose gaps reach 2.2 eV, it fell short of all 14 measured coefficients, typically by a third."}, "notes": ["BoltzTraP2 interpolated the bands from 155 k-points that symmetry leaves distinct, and misses further points near the edges by about 2 meV.", "Each mass is that of one parabolic band with as many electrons and the same conductivity or Seebeck coefficient.", "The values without an axis are for grains of all orientations side by side.", "While one sign of carrier conducts, the coefficient depends on how the relaxation time changes with energy, and not on its length. The second set of values has scattering in proportion to the density of states, which in doped crystals missed measurements by more, nearly always falling short, and sometimes had the wrong sign.", "Doping only moves the Fermi level in the static crystal's bands, which is crude at 10²¹ per cm³. Phonon drag and polarons are left out, and whether the crystal can be so doped or so heated isn't calculated.", "The remaining notes are on the crystal's structure and ground state.", "The gap in r²SCAN is typically 20 to 30% too narrow, by our tests."], "caution": "Some of these results are doubtful; see the notes after them.", "values": {"net_doping_per_cm3": [1e+18, 1e+19, 1e+20, 1e+21], "seebeck_coefficient_microvolt_per_K": {"300 K": [-738, -540, -341, -135], "600 K": [-774, -576, -377, -174], "900 K": [-803, -604, -406, -205]}, "seebeck_coefficient_with_scattering_by_density_of_states_microvolt_per_K": {"300 K": [-722, -524, -324, -118], "600 K": [-764, -565, -366, -164], "900 K": [-795, -597, -398, -198]}, "seebeck_coefficient_by_axis_microvolt_per_K": {"a": {"300 K": [-747, -548, -349, -145], "600 K": [-783, -585, -386, -184], "900 K": [-813, -615, -416, -217]}, "c": {"300 K": [-733, -535, -335, -128], "600 K": [-768, -570, -371, -167], "900 K": [-795, -596, -398, -196]}}, "conductivity_over_relaxation_time_1e18_per_ohm_m_s": {"300 K": [0.0027, 0.027, 0.26, 2.2], "600 K": [0.0013, 0.013, 0.13, 1.1], "900 K": [0.00083, 0.0083, 0.082, 0.74]}, "conductivity_over_relaxation_time_by_axis_1e18_per_ohm_m_s": {"a": {"300 K": [0.0016, 0.016, 0.15, 1.3], "600 K": [0.00082, 0.0082, 0.081, 0.72], "900 K": [0.00054, 0.0054, 0.054, 0.49]}, "c": {"300 K": [0.0049, 0.049, 0.48, 4.0], "600 K": [0.0023, 0.023, 0.23, 2.0], "900 K": [0.0014, 0.014, 0.14, 1.2]}}, "fermi_level_above_the_conduction_band_bottom_eV": {"300 K": [-0.19, -0.13, -0.07, 0.0], "600 K": [-0.42, -0.3, -0.18, -0.05], "900 K": [-0.65, -0.48, -0.3, -0.11]}, "conductivity_mass_in_electron_masses": {"300 K": [10, 11, 11, 13], "600 K": [21, 21, 22, 25], "900 K": [34, 34, 34, 38]}, "seebeck_mass_in_electron_masses": {"300 K": [6.7, 6.7, 6.5, 5.3], "600 K": [4.4, 4.4, 4.3, 3.8], "900 K": [3.7, 3.7, 3.6, 3.4]}, "highest_power_factor_over_relaxation_time_1e10_W_per_m_K2_s": {"300 K": 4.8, "600 K": 3.5, "900 K": 3.1}, "doping_at_that_power_factor_per_cm3": {"300 K": 5e+20, "600 K": 7e+20, "900 K": 1e+21}, "seebeck_coefficient_at_that_power_factor_microvolt_per_K": {"300 K": -195, "600 K": -205, "900 K": -205}, "gap_of_these_bands_eV": 3.63}, "structure": {"cell": {"a": 9.75, "c": 9.326}, "sites": [["Y", "18f", 0.0424, 0.2551, 0.6439], ["Mo", "3a", 0, 0, 0], ["O", "18f", 0.032, 0.2235, 0.4003], ["O", "18f", 0.0382, 0.1828, 0.888]], "relaxed_in": "r²SCAN", "starting_structure": "a calculated one from the Materials Cloud three-dimensional crystals database, as copied in the data set Massive Atomic Diversity"}, "ground_state": {"method": "r²SCAN", "program": "dft", "energy_above_hull_meV_per_atom": 0, "magnetic_order": "none"}, "notes_on_the_results": {"notes": ["The electrons are so heavy that they may hop rather than move in bands, which the calculation assumes.", "The bands are r²SCAN's, corrected by a fit to HSE06's own levels at 36 k-points. Near the edges the fit misses a point that is left out of it by about 3 meV, on average.", "The bands have a gap of 3.63 eV, against a gap of 2.62 eV in r²SCAN with spin–orbit coupling.", "Within 0.3 eV of their bottom, the conduction bands have minima at the zone-boundary point k = (0.5, 0.5, 0) (one valley), at Γ (one valley, 0.13 eV higher), at the zone-boundary point k = (0, 1, 0.5) (one valley, 0.16 eV higher), at Γ (one valley, 0.26 eV higher) and further off at other points. Here k is in the reciprocal axes of the conventional cell. Valleys with a barrier of under 15 meV between them count as one.", "The highest power factor is sought among the dopings of 10¹⁷ to 10²¹ per cm³ that give the coefficient the carriers' own sign, and leave the Fermi level within 0.5 eV of the gap. At 900 K it is still rising at one of those limits."]}, "run_times": {"this_property": ["r²SCAN+SOC single point with band energies, 5 runs (19 atoms, 54 k-points): from 36 s (bands at 32 k-points) to 2.9 min (bands at 80 k-points) on 16 vCPUs (AMD EPYC), summing to 7.6 min.", "Gaussian-process model of a hybrid's correction to the bands, 3 runs: 2 s each on 4 vCPUs (Intel Xeon), summing to 6 s.", "HSE06+SOC single point with band energies, 4 runs (19 atoms, 3×3×3 k-mesh, light settings): from 1.9 min (bands at 6 k-points) to 14 min (bands at 9 k-points) on 32 vCPUs, summing to 34 min.", "BoltzTraP2, band interpolation and Boltzmann transport (19 atoms, 15 bands, 155 irreducible k-points): 5 s on 4 vCPUs (Intel Xeon).", "BoltzTraP2, band interpolation and search for valleys (19 atoms, 15 bands, 155 irreducible k-points): 2 s on 4 vCPUs (Intel Xeon).", "Together these used 20 vCPU-hours."]}}